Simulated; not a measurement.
{"formula": "Rh2Ir3Cu", "space_group": "C2/c", "property": "Bader charges", "method": {"name": "r²SCAN, with Bader's analysis of the density", "program": "our DFT code", "known_error": "In our tests on over 100 crystals, our DFT code's and VASP's mean charges of an element differed by 0.01 e in the median, and by about 0.3 e at most, in perchlorates, where our DFT code's match a calculation with all the electrons."}, "notes": ["A Bader charge is not an oxidation state: in a salt it's usually smaller, and in an alloy it also counts how the atoms share the space.", "Our own script averages the atoms' charges, and gives any maximum of the density on a bond between two like atoms of a non-metal or metalloid to those atoms.", "Electrons between the atoms, as in an electride, count as an atom's unless the density has a maximum there.", "The values leave out spin–orbit coupling."], "structure": {"cell": {"a": 13.178, "b": 5.372, "c": 4.655, "beta": 90.14}, "sites": [["Rh", "8f", 0.1666, 0.1261, 0.0831], ["Ir", "4e", 0, 0.3917, 0.25], ["Ir", "8f", 0.1658, 0.375, 0.5777], ["Cu", "4e", 0, 0.8898, 0.25]], "relaxed_in": "r²SCAN", "starting_structure": "a calculated one from the Alexandria database"}, "values": {"mean_charges_e": {"Rh": 0.03, "Ir": -0.12, "Cu": 0.3}, "mean_basin_volumes_Å3": {"Rh": 13.5, "Ir": 15.0, "Cu": 10.4}}, "ground_state": {"method": "r²SCAN", "program": "our DFT code", "energy_above_hull_meV_per_atom": 59, "magnetic_order": "none"}, "run_times": {"this_property": ["Our DFT code, r²SCAN single point with Bader charges (12 atoms, 540 k-points): 35 s on 16 vCPUs (Intel Xeon)."]}}